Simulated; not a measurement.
{"what": "Modifying a surface, as before an etch: added HF, on bare β-Si₃N₄(10-10)", "coverage": "1 HF molecule in the cell, which is 0.8 per nm², or 1/6 for each (1×1) cell of the unreconstructed face", "series": "The coverage changes, through 1, 2, 3, 4, 6 and 9 in the cell.", "method": "Plane-wave PAW DFT in our DFT code, with a smooth cutoff centred on 570 eV, a Γ-centred 2×2 mesh, a dipole correction, and Gaussian smearing of 0.02 eV, extrapolated to zero. Slabs and gases were relaxed in r²SCAN+rVV10. RPBE, rev-vdW-DF2 and HSE06 are single points on the r²SCAN+rVV10 structures and lattice, and of those only rev-vdW-DF2 has dispersion. The cell keeps the untreated lattice, so a modified layer can be strained. Energies have no zero-point, thermal or spin–orbit terms, and none is a barrier. Each slab's energy had a search for lower electronic states, spin-polarised ones included (a lighter one in HSE06). Each gas is the lowest of a few shapes, in each functional's own lowest spin, which needn't be the measured ground state.", "starting_surface": "H₁₂N₄₈Si₃₆, over 132.4 Å². The slab was cut from the bulk crystal, with six planes of Si. Its lowest layers are held at the bulk's places, and their cut bonds are capped with H. Its top was annealed with the learned potential PET-MAD-S 1.6, and r²SCAN+rVV10 then chose among several forms. This is the cleaved face, on which half of the threefold Si atoms have sunk towards a fourth N. It has states in the gap.", "search": "Basin hopping with short anneals, on the learned potentials PET-MAD-XS and PET-MAD-S (1.6), which have no spin, tried 4,624 structures, with the added atoms on the surface, in its bonds and beneath it. The lowest structures with other added elements were also tried here, first on a learned potential. The surface's own atoms could move, but none was added or lost. A structure didn't count if a molecule had come off (but for a hydride that hydrogen bonds hold), if two like added atoms had bonded, if one lay among the held atoms, or if it stood over 6 Å above the starting top. DFT calculated 13 of them and relaxed 11, with PET-MAD-S choosing the optimiser's steps. The lowest in this cell needn't be the real surface's form, nor one that it can reach.", "known_errors": "This surface's values haven't been checked against measurements. On elemental metals, r²SCAN+rVV10 overbound 14 measured adatoms by a mean 12% of their bonds (0.41 eV), and RPBE erred by 5%. Against nine measured enthalpies of reactions among main-group gases, the bare electronic energies were off by a mean 2% (0.16 eV) in r²SCAN+rVV10, 8% in RPBE, 5% in rev-vdW-DF2 and 2% in HSE06. Against four of tungsten's fluorides, which also lack spin–orbit coupling, r²SCAN+rVV10 overbound by a mean 7% (0.9 eV). Removal energies haven't been checked against measurements, and aren't etch rates. They can jump by several eV between coverages, with how well the hole heals. Of about 1,600 whose remaining atoms another calculation also reached, a fifth were over 10% lower with the rest in its lowest known form. RPBE's removal energies can be far below the others'. In one test each on Si, TiN and HfO₂, relaxing the slabs in RPBE at its own volume raised them by 1, 5 and 19% (up to 0.65 eV), which closed under a fifth of that difference. A second search, twice as hard and from another seed, ended over 0.05 eV a cell above or below the first in 3 of 78 plain overlayers, and in 33 of 76 rebuilt layers. Those 33 differed by a median 3% of the mean reaction energy (0.04 eV), and four by over 10%. On the same structures and one k-point, VASP differed from our DFT code by a mean 0.7% in both 173 reaction energies (0.01 eV) and 100 removal energies (0.03 eV). Lower structures can still have been missed. A rebuilt layer's shift of levels depends on the structure that its search ended in, which all the methods share. In 76 such layers a second search moved it by a mean 22% (0.24 eV) in r²SCAN+rVV10, and by up to 2 eV, with a change of sign. It moved 78 plain overlayers' shifts by a mean 4%, and seven of those by 0.05 to 0.5 eV.", "lowest_structure_in_r²SCAN+rVV10": "Back bonds broken in the cell: 1. Added atoms that lie beneath a neighbour, other than H on N, O or a halogen: 0. Still whole: 0 of the 1 HF.", "reaction_energies_eV (negative is downhill)": [{"reaction": "HF(g) → HF(surface, split or whole)", "mean_from_the_starting_surface": {"r²SCAN+rVV10": -4.78, "RPBE": -4.13, "rev-vdW-DF2": -4.44, "HSE06": -4.63}, "methods_on_its_sign": "they agree"}], "the_modified_layer": {"about": "All in r²SCAN+rVV10, as means over each group. For the surface's own atoms, two numbers are the values before and after the modification. Bonds are judged by distance. A back bond joins two of the starting surface's atoms, other than H and terminal groups, and counts as broken once it's 25% longer or another atom has gone into it. ICOHP (more negative for a stronger covalent bond, and not a bond energy) and the bond order ICOBI come from our DFT code's own, still provisional projection, and compare only between bonds of the same elements. Bader's charges are left out where their basins are in doubt. Löwdin's depend on the projection, and show only trends.", "added_atoms": [{"atoms": "1 F, bonded to 1 Si", "height_over_those_Å": 1.57, "Bader_charge_e": -0.87, "Löwdin_charge_e": -0.47, "F–Si": {"length_Å": 1.58, "ICOHP_eV": -8.88, "ICOBI": 0.67}}, {"atoms": "1 H, bonded to 1 N", "height_over_those_Å": 0.74, "Bader_charge_e": 0.45, "Löwdin_charge_e": 0.35, "H–N": {"length_Å": 1.017, "ICOHP_eV": -8.62, "ICOBI": 0.81}}], "lowest_and_highest_added_atom_over_the_starting_top_Å": [0.69, 2.0], "mean_distance_to_the_nearest_like_added_atom_Å": {"H": 11.56, "F": 11.56}, "the_surface's_atoms": [{"atoms": "1 N, bonded to 1 H of the added atoms", "rise_Å": -0.05, "Bader_charge_e": [-2.28, -2.03], "change_of_Löwdin_charge_e": 0.06, "back_bonds_an_atom": {"before": 2.0, "kept": 2.0}, "kept_back_bonds": {"to": "Si", "length_Å": [1.614, 1.695], "ICOHP_eV": [-10.63, -8.66], "ICOBI": [1.145, 0.85]}}, {"atoms": "1 Si, bonded to 1 F of the added atoms", "rise_Å": 0.5, "Bader_charge_e": [3.12, 3.27], "change_of_Löwdin_charge_e": 0.15, "back_bonds_an_atom": {"before": 3.0, "kept": 3.0}, "kept_back_bonds": {"to": "N", "length_Å": [1.644, 1.716], "ICOHP_eV": [-9.75, -8.34], "ICOBI": [1.032, 0.797]}}], "broken_back_bonds_in_the_cell": 1}, "levels_eV": {"about": "The edges are the highest filled and lowest empty levels on the mesh, from the vacuum over the top face. The whole slab's are often states of its untreated back, so the upper half's take only levels with a third or more of their weight above about the starting slab's middle, and can jump by 1 eV or more as a level crosses that share. They are a thin slab's, which may be surface states, and aren't the bulk's ionisation energy or electron affinity.", "edges": {"r²SCAN+rVV10": {"before": {"whole_slab": [-5.14, -3.24], "upper_half": [-5.14, -3.24]}, "after": {"whole_slab": [-5.3, -3.19], "upper_half": [-5.3, -3.19]}}, "HSE06": {"before": {"whole_slab": [-5.7, -2.94], "upper_half": [-5.7, -2.94]}, "after": {"whole_slab": [-5.88, -2.92], "upper_half": [-5.88, -2.92]}}}, "rise_of_the_vacuum_level_over_the_held_atoms'_potential": {"r²SCAN+rVV10": -0.09, "RPBE": -0.08, "rev-vdW-DF2": -0.09, "HSE06": -0.09}}, "other_structures": {"others_that_r²SCAN+rVV10_relaxed_to_within_0.01_to_0.2_eV_a_cell": 6, "some_with_other_sites_or_bonds (which needn't be the next lowest)": [{"r²SCAN+rVV10_energy_above_this_one_eV_a_cell": 0.07, "added_atoms": "1 F bonded to 1 Si; 1 H bonded to 1 N. Broken bonds of the surface's own: 0."}]}, "structure": {"about": "Relaxed in r²SCAN+rVV10, in Cartesian Å, and without its 36 deepest atoms.", "cell": [[11.558, 0.0, 0.0], [-1.572, 11.451, 0.0], [0.0, 0.0, 26.0]], "added": ["F 1.28 9.12 10.38", "H 5.33 10.52 9.07"], "others": ["Si 1.33 9.26 8.81", "N 2.05 3.37 8.39", "N -0.16 5.34 8.39", "N 6.97 9.18 8.38", "N 9.21 7.30 8.37", "N 3.00 8.97 8.36", "N 4.32 1.46 8.36", "N 7.37 5.16 8.35", "N 5.19 7.04 8.34", "N 9.59 3.21 8.34", "N 0.86 10.83 8.33", "N 0.19 1.31 8.33", "N 4.86 11.04 8.33", "Si 10.14 1.65 8.32", "Si 5.76 5.48 8.27", "Si 3.57 7.42 8.16", "N 9.06 0.44 8.08", "N 0.35 8.12 8.05", "N 4.69 4.27 8.04", "N 2.51 6.19 8.02", "N 9.74 10.06 7.92", "N 6.96 2.46 7.88", "Si -0.68 11.29 7.88", "Si 8.07 3.72 7.80", "Si 0.77 6.47 7.69", "Si 2.96 4.51 7.68", "Si 8.00 10.23 7.67", "Si 10.22 8.36 7.67", "Si 5.19 2.61 7.65", "Si 7.40 0.78 7.63", "Si 3.43 0.49 7.41", "Si 8.35 6.35 7.40", "Si 10.63 4.34 7.39", "Si 1.18 2.47 7.38", "Si 6.21 8.19 7.35", "Si 3.93 10.04 7.31", "N 9.12 4.92 6.48", "N 1.99 1.13 6.45", "N 4.88 8.89 6.39", "N 7.11 7.04 6.37", "N -0.05 3.22 6.36", "N 2.80 10.89 6.35", "N 2.90 4.43 5.92", "N 7.26 0.60 5.92", "N 0.69 6.33 5.92", "N 7.88 10.16 5.92", "N 10.07 8.23 5.91", "N 5.08 2.53 5.90", "Si 6.14 1.52 5.00", "Si 6.75 11.06 5.00", "Si 3.95 3.42 5.00", "Si 8.94 9.15 5.00", "Si -0.43 7.24 5.00", "Si 1.76 5.33 5.00", "Si 2.61 10.73 4.63", "Si 4.80 8.82 4.63", "Si 2.00 1.19 4.63", "Si 6.99 6.91 4.63", "Si 9.18 5.00 4.63", "Si -0.19 3.10 4.63"]}, "run_times": ["r²SCAN+rVV10 relaxation of the starting surface in our DFT code, with other functionals' single points (96 atoms): 328 s on 16 vCPUs (AMD EPYC).", "r²SCAN+rVV10 relaxations of a gas in our DFT code, with other functionals' single points (2 atoms): 1,851 s on 8 vCPUs (AMD EPYC).", "relaxations with the treatment undone, on the learned potential PET-MAD-S (1.6): 36 s on 16 vCPUs (AMD EPYC).", "HSE06 single points in our DFT code, from r²SCAN+rVV10's states, 2 runs (96 to 98 atoms): 549 to 635 s each on 32 vCPUs (Intel Xeon).", "basin hopping on the learned potentials PET-MAD-XS and PET-MAD-S (1.6), 2 runs (98 atoms): 979 to 1,280 s each on 16 vCPUs (AMD EPYC).", "r²SCAN+rVV10 relaxations of a coverage's candidates in our DFT code, with other functionals' single points (98 atoms): 2,219 s on 16 vCPUs (Intel Xeon).", "relaxations with a learned potential, and not DFT, 2 runs (98 atoms): 1 to 2 s each on one shared H100.", "a look for atoms to remove, on the learned potential PET-MAD-S (1.6): 2 s on 16 vCPUs (AMD EPYC)."]}